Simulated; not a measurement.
{"formula": "La2Au", "space_group": "I4/mcm", "property": "Mössbauer parameters", "of": {"nucleus": "197Au"}, "method": {"name": "r²SCAN", "program": "dft", "known_error": "Those of linear gold(I) were 11 to 38% too small, and those of square-planar gold(III) up to 1.9 mm/s off, most of all where the measured one is near zero. These runs use the DFT code's usual PAW data, as the ground state did."}, "notes": ["The hyperfine field rests on the calculated magnetic order, leaves out its orbital and dipolar parts, which can be as large, and isn't given as a value. It has hardly been tested at this nucleus, and may be several times off.", "Spin–orbit coupling is left out, which can move the gradients at and beside Au. In our tests it moved some heavy elements' by next to nothing, and Bi's in Bi₂Se₃ by over half.", "The gradients are those of the magnetic state, whose order, uneven filling of the orbitals or slight distortion can give a site a gradient or an asymmetry that the structure's symmetry forbids.", "The line was fitted to shifts from −1.47 to +2.45 mm/s, so one outside that range may be further off."], "caution": "The crystal's structure or ground state is in some doubt; see the notes after the results.", "structure": {"cell": {"a": 7.377, "c": 6.938}, "sites": [["La", "8h", 0.1763, 0.6763, 0], ["Au", "4a", 0, 0, 0.25]], "relaxed_in": "r²SCAN", "starting_structure": "a calculated one from the Alexandria database"}, "values": {"sites": {"Au": {"isomer_shift_mm_per_s": null, "quadrupole_splitting_mm_per_s": 0.79, "Vzz_1e21_V_per_m2": 7.45, "asymmetry": 0, "Vzz_axis": "along c (towards a neighbouring Au)", "contact_hyperfine_field_T": null}}}, "ground_state": {"method": "r²SCAN", "program": "dft", "energy_above_hull_meV_per_atom": null, "magnetic_order": "antiferromagnetic"}, "notes_on_the_results": {"notes": ["The parameters are for atoms at rest. Velocities are for the γ ray of 77.3 keV. The splitting has the sign of eQVzz, for the ground level's tabulated quadrupole moment Q of +547 mb (Stone, IAEA, INDC(NDS)-0833, 2021).", "At Au the isomer shift comes out as +7.42 mm/s.", "At Au the calculation gives a contact hyperfine field of zero.", "By Löwdin's projections in the DFT code, Au's d orbitals hold 9.57 electrons, and dxy + dx²−y² − (dxz + dyz)/2 − dz² is −0.01, with z along the axis of Vzz. These counts move charge from anions to cations, so they compare only between sites with like neighbours, and to about 0.03 electron. A positive imbalance makes Vzz more positive, but uneven p orbitals, which aren't counted, often outweigh it.", "The isomer shift is against a source in Pt, from the density at the nucleus by a straight line that is fitted to the measured shifts of 12 sites. It misses those by nearly a fifth of their range, so the shift isn't given as a value.", "The remaining notes are on the crystal's structure and ground state.", "DFT often gives a metal weak moments that the real one lacks, so this one's may not be real.", "We don't give the energy above the hull, which is in doubt."]}, "run_times": {"this_property": ["r²SCAN single point with electric field gradients (12 atoms, 490 k-points, spin-polarised): 13 min on 4 vCPUs (Intel Xeon).", "r²SCAN single point with electric field gradients on a coarser k-mesh as a check (12 atoms, 250 k-points, spin-polarised): 4.2 min on 4 vCPUs (Intel Xeon).", "r²SCAN single point, 2 runs (12 atoms, 256 k-points, spin-polarised): 56 to 65 s each on 16 vCPUs (Intel Xeon).", "Together these used 1.7 vCPU-hours."]}}